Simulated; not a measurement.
{"formula": "Ru", "space_group": "P6_3/mmc", "property": "sound speeds, the Debye temperature, and rough estimates of the thermal conductivity", "method": {"name": "Christoffel's equation for sound, starting from the crystal as relaxed in SCAN", "program": "VASP 6.6.1", "run_in": "SCAN", "by_quantity": ["Debye temperature, longitudinal speed of sound, transverse speed of sound: SCAN, from the elastic constants"], "in_general": "The elastic constants, from strained cells in the ground state's own method, give the speeds and the Debye temperature. Cahill's model gives the conductivity of a glass, and Slack's formula a rough one for the crystal, with no scattering calculated and the anharmonicity guessed from Poisson's ratio. In our test on 51 measured crystals, with r²SCAN's elastic constants, Slack's was typically off by a factor of 2.6, either way. The ground state's own program gives the stresses. Our own scripts fit the elastic constants to them, and apply the published formulas."}, "structure": {"cell": {"a": 2.696, "c": 4.243}, "sites": [["Ru", "2c", "1/3", "2/3", 0.25]], "relaxed_in": "SCAN", "starting_structure": "a measured one from the Crystallography Open Database"}, "values": {"longitudinal_sound_speed_of_a_polycrystal_in_km/s": 7.17, "shear_sound_speed_of_a_polycrystal_in_km/s": 4.16, "Debye_mean_of_the_sound_speeds_in_km/s": 4.62, "highest_sound_speed_in_any_direction_in_km/s": 7.6, "lowest_sound_speed_in_any_direction_in_km/s": 4.08, "acoustic_impedance_of_a_polycrystal_in_MRayl": 90.1, "Debye_temperature_from_the_elastic_constants_in_K": 579, "least_lattice_thermal_conductivity_at_300_K_by_Cahill's_model_in_W/(m_K)": 1.23, "lattice_thermal_conductivity_at_300_K_by_Slack's_formula_in_W/(m_K)": null}, "notes_on_the_results": {"notes": ["Sound, from the elastic constants by VASP's SCAN: in a polycrystal 7.17 km/s lengthwise and 4.16 in shear, from a bulk modulus of 356 GPa, a shear modulus of 218 GPa and a density of 12.57 g/cm³. Its acoustic impedance is 90.1 MRayl.", "The three waves' speeds in km/s are 7.09, 4.11 and 4.08 along a; 7.60, 4.08 and 4.08 along c. Over all directions they range from 4.08 to 7.60.", "Debye temperature: 579 K, from a mean speed of 4.62 km/s, which is over the single crystal's directions and weights the slowest waves most.", "Cahill's model gives 1.23 W/(m K) at 300 K for the conductivity that its lattice would have as a glass, which is roughly the least that it could have.", "In SCAN it is a metal, whose electrons carry and scatter heat, so Slack's estimate is left out."]}, "run_times": {"this_calculation": ["The learned potential PET-OMat, finite-difference Hessian to precondition DFT's relaxation, 4 runs (2 atoms): 1 to 9 s each on 4 vCPUs (Intel Xeon), summing to 19 s.", "VASP, SCAN relaxation in a fixed cell for the elastic constants, 2 runs (2 atoms, 17,100 k-points, 1 step): 1.7 to 1.8 min each on 16 vCPUs (AMD EPYC).", "VASP, SCAN relaxation in a fixed cell for the elastic constants, 2 runs (2 atoms, 17,100 k-points): 6.5 min (3 steps) and 14 min (2 steps) on 32 vCPUs (AMD EPYC).", "Together these used 12 vCPU-hours."]}}